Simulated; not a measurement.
{"material": "ZrO2 with Ge on 6.25% of the cation sites, as a (111) film at +2% biaxial strain", "series": ["Fluorite oxides with 2 Ge on cation sites, in a cell of 32 formula units, as a (111) film at +2% strain: the host changes", "ZrO2 with 2 X on cation sites, in a cell of 32 formula units, as a (111) film at +2% strain: the element X changes", "ZrO2 with 2 Ge on cation sites, in a cell of 32 formula units, as a (111) film: the strain changes", "ZrO2 with n Ge on cation sites, in a cell of 32 formula units, as a (111) film at +2% strain: the number n changes"], "method": "Plane-wave PAW DFT in our DFT code, with static nuclei, in a neutral periodic cell of 32 formula units, Zr30Ge2O64. Structures were searched with the learned potential PET-MAD, which also proposed the steps, and relaxed on r²SCAN+rVV10's forces at the k-point (¼, ¼, ¼). Values in r²SCAN, PBEsol and LDA are each relaxed again in that functional, on its own lattice, and HSE06's are single points on the r²SCAN+rVV10 structures. Energies, gaps and charges are taken on four k-points that include Γ, after a search for lower electronic states, which also tries spin in the main method, and in the others if the gap is narrow. A gap is between the last filled and the first empty level there, a defect's included. The smooth cutoff is centred at 570 eV, or 510 eV in HSE06. The film is a bulk cell with no surfaces, whose plane is held at this strain from the same composition's stress-free polar phase (positive is tensile). It can stretch and shear out of that plane. The polar phase's long axis is a, its polar and spacer layers alternate along b, and its polar axis is c. Space groups are those of the pure oxides. The starting state was tested for a plateau by relaxing its atoms further, towards 0.001 eV/Å, and then its cell if they moved, and any fall of over 0.5 meV per formula unit was kept. The reversed states and any minimum on a route weren't tested so. The cations are in one fixed quasi-random arrangement. Coordinations are Hoppe's effective ones, with their weighted bond lengths. The dopants' and vacancies' sites aren't searched again in the reversed state, so it can differ in energy. Uniform reversal is a climbing elastic band on which the rows of anions along c are held in step, as is the ions' net shift along a and b. The atoms are otherwise free. A barrier is its top over the starting state. That top wasn't tested for a second unstable direction, so a lower way may lie beside it. The polarisation is half the charge that a reversal moves along c, by Berry phases. Those phases, and the images' and the reversed state's energies, are at (¼, ¼, ¼). The steepest slope is the field along c at which the band's own path would run downhill throughout. Nothing is relaxed in a field, so it only estimates the intrinsic coercive field. Real films switch by nuclei and moving walls, at lower fields. The free path holds no atoms, and its barrier depends on the cell's size. It was searched with PET-MAD, on which its way between the saddles rests. The other methods have only the saddle that is highest in the main one.", "known_errors": ["The checks against measurements give mean differences, for r²SCAN+rVV10 unless another method is named. Our marks were set beforehand. A value's is in brackets, and changes between compositions or stresses have to be within 50% of their size, with 80% going the right way.", "The polarisation by the tetragonal route, against spontaneous ones inferred from Y-doped HfO2 films: 12% off on 3 values (mark 20%). This met our marks.", "That polarisation, against √3 times the remanent one of (111) HfO2 films with Ce, Y or Zr: 2.1 times as large on 5 values (mark 20%); the changes are 46% off; 2 of 2 go the right way. This missed our marks. A remanent value counts only the part of a film that is polar and switches.", "The steepest slope of a uniform reversal's energy against its polarisation, on the route where it's least, against the coercive fields along c of (111) HfO2 films with Ce, Y or Zr: 7.7 times as large on 5 values (mark 50%). This missed our marks. Films switch by nuclei and moving walls.", "Barriers have no measured values. Other dopants weren't checked, nor the effects of vacancies or strain.", "VASP's r²SCAN+rVV10 differs by 4% on 22 barriers (of 74 meV per formula unit on average).", "In undoped crystals, on 24 barriers (of 106 meV per formula unit on average), the differences from the RPA are 5% for r²SCAN+rVV10, 7% for r²SCAN, 5% for PBEsol, 9% for LDA and 12% for HSE06.", "The free path is searched twice, the second time harder, and the lower sound one is kept. ", "Our DFT code warns that the Berry phases' mesh is coarse, but 2×2×4 k-points changed 15 polarisations by 0.3% at most.", "Another quasi-random arrangement of the dopants changed 48 uniform barriers by 11% on average, and 37 meV per formula unit at most."], "doubts": ["Some of these results are doubtful; see the notes after them."], "starting_state": {"r²SCAN+rVV10": {"a_b_c_A": [5.346, 5.074, 5.088], "angles_deg": [91.7, 91.5, 91.4], "volume_per_cation_site_A3": 34.47, "by_element": {"Ge": {"coordination": 5.5, "bond_A": 1.915, "bader_charge_e": 2.52}, "Zr": {"coordination": 6.3, "bond_A": 2.136, "bader_charge_e": 2.69}, "O": {"coordination": 3.1, "bond_A": 2.116, "bader_charge_e": -1.34}}, "mean_anion_shifts_from_fluorite_A": {"tetragonal_along_a": 0.397, "polar_along_c": 0.197, "antipolar_along_c": 0.241}, "mean_stress_in_the_plane_GPa": 4.3}, "gap_eV": {"r²SCAN+rVV10": 4.35, "HSE06": 5.49}}, "uniform_reversal": {"by the tetragonal structure": {"motion": "The threefold oxygens go back through their fluorite sites, and the same layers end polar.", "barrier_meV_per_formula_unit": {"r²SCAN+rVV10": 18.7, "PBEsol": 19.8, "LDA": 21.3, "HSE06": 16.4}, "polarisation_uC_per_cm2": {"r²SCAN+rVV10": 35.3, "PBEsol": 37.6, "LDA": 40.9}, "steepest_slope_as_a_field_there_and_back_MV_per_cm": {"r²SCAN+rVV10": [9.0, 6.4], "PBEsol": [8.6, 5.8], "LDA": [10.1, 7.4]}, "reversed_state's_energy_meV_per_formula_unit": {"r²SCAN+rVV10": 18.4, "PBEsol": 17.9, "LDA": 19.2}, "r²SCAN+rVV10": {"tetragonal_minimum": "a distorted one, in which only 60% of the Hf and Zr that could have eight bonds keep them", "note": "A structure on the way lies below both polar states, so they're only metastable against it.", "polarisation_normal_to_the_film_uC_per_cm2": 20.1, "anions'_mean_travel_against_the_cations_A": 0.393, "effective_charge_of_an_anion_over_that_travel_e": -1.93, "images": {"charge_switched_uC_per_cm2": [0.0, 4.9, 10.1, 16.1, 22.4, 28.9, 35.3, 40.4, 46.4, 52.9, 59.2, 65.3, 70.5], "energy_meV_per_formula_unit": [0.0, 2.2, 3.9, 0.8, -6.4, -15.1, -19.5, -14.7, -3.6, 7.9, 15.9, 19.0, 18.4], "largest_force_left_eV_per_A": 0.04}}, "top": {"r²SCAN+rVV10": {"a_b_c_A": [5.328, 5.1, 5.095], "angles_deg": [91.3, 91.7, 91.3], "volume_per_cation_site_A3": 34.58, "by_element": {"Ge": {"coordination": 4.2, "bond_A": 1.844, "bader_charge_e": 2.48}, "Zr": {"coordination": 6.1, "bond_A": 2.129, "bader_charge_e": 2.69}, "O": {"coordination": 2.9, "bond_A": 2.102, "bader_charge_e": -1.34}}, "mean_anion_shifts_from_fluorite_A": {"tetragonal_along_a": 0.385, "polar_along_c": -0.165, "antipolar_along_c": -0.174}, "mean_stress_in_the_plane_GPa": 4.1}, "gap_eV": {"r²SCAN+rVV10": 4.37, "HSE06": 5.5}}}, "with the layers changing roles": {"motion": "The spacer layers turn polar as the polar ones turn into spacers. Halfway is the Pbcn structure, or the tetragonal one where the antipolar shift vanishes.", "barrier_meV_per_formula_unit": {"r²SCAN+rVV10": 6.7, "r²SCAN": 5.2, "PBEsol": 8.7, "LDA": 8.1, "HSE06": 6.4}, "polarisation_uC_per_cm2": {"r²SCAN+rVV10": 35.3, "r²SCAN": 31.9, "PBEsol": 37.2, "LDA": 40.4}, "steepest_slope_as_a_field_there_and_back_MV_per_cm": {"r²SCAN+rVV10": [3.7, 3.7], "r²SCAN": [3.0, 3.0], "PBEsol": [3.7, 3.6], "LDA": [5.2, 5.2]}, "reversed_state's_energy_meV_per_formula_unit": {"r²SCAN+rVV10": 0.0, "r²SCAN": 0.0, "PBEsol": 0.0, "LDA": 0.0}, "antipolar_shift_near_halfway_A": {"r²SCAN+rVV10": 0.04, "r²SCAN": 0.04, "PBEsol": 0.03, "LDA": 0.03}, "r²SCAN+rVV10": {"note": "A structure on the way lies below both polar states, so they're only metastable against it.", "polarisation_normal_to_the_film_uC_per_cm2": 20.1, "anions'_mean_travel_against_the_cations_A": 0.394, "effective_charge_of_an_anion_over_that_travel_e": -1.92, "images": {"charge_switched_uC_per_cm2": [0.0, 5.6, 13.9, 21.8, 28.7, 33.5, 35.9, 37.7, 42.5, 49.3, 56.8, 64.7, 70.5], "energy_meV_per_formula_unit": [0.0, 2.8, 6.7, 3.2, -2.1, -4.4, -4.2, -4.2, -1.8, 3.5, 6.6, 3.0, 0.0], "largest_force_left_eV_per_A": 0.07}}, "top": {"r²SCAN+rVV10": {"a_b_c_A": [5.313, 5.093, 5.084], "angles_deg": [91.5, 91.9, 91.6], "volume_per_cation_site_A3": 34.35, "by_element": {"Ge": {"coordination": 4.7, "bond_A": 1.873, "bader_charge_e": 2.5}, "Zr": {"coordination": 6.1, "bond_A": 2.127, "bader_charge_e": 2.69}, "O": {"coordination": 3.0, "bond_A": 2.104, "bader_charge_e": -1.34}}, "mean_anion_shifts_from_fluorite_A": {"tetragonal_along_a": 0.366, "polar_along_c": 0.116, "antipolar_along_c": 0.146}, "mean_stress_in_the_plane_GPa": 3.0}, "gap_eV": {"r²SCAN+rVV10": 4.52, "HSE06": 5.65}}}, "across the cation planes": {"motion": "The threefold oxygens go on through a plane of cations, by the Pbcm structure. That moves charge the opposite way to the other two routes.", "barrier_meV_per_formula_unit": {"r²SCAN+rVV10": 185.0, "r²SCAN": 201.1, "PBEsol": 181.7, "LDA": 178.3, "HSE06": 221.2}, "polarisation_uC_per_cm2": {"r²SCAN+rVV10": 83.3, "r²SCAN": 86.3, "PBEsol": 81.7, "LDA": 80.5}, "steepest_slope_as_a_field_there_and_back_MV_per_cm": {"r²SCAN+rVV10": [19.3, 16.9], "r²SCAN": [18.8, 17.2], "PBEsol": [18.9, 16.6], "LDA": [21.3, 17.0]}, "reversed_state's_energy_meV_per_formula_unit": {"r²SCAN+rVV10": 9.1, "r²SCAN": 8.3, "PBEsol": 9.8, "LDA": 10.5}, "r²SCAN+rVV10": {"polarisation_normal_to_the_film_uC_per_cm2": 47.5, "anions'_mean_travel_against_the_cations_A": 0.883, "effective_charge_of_an_anion_over_that_travel_e": -2.03, "images": {"charge_switched_uC_per_cm2": [0.0, 7.7, 14.4, 26.2, 40.0, 55.4, 70.4, 84.8, 106.4, 124.7, 139.9, 151.6, 157.7, 166.6], "energy_meV_per_formula_unit": [0.0, 9.1, 27.0, 72.3, 112.1, 147.1, 174.6, 184.7, 165.3, 125.9, 76.3, 41.0, 17.3, 9.1], "largest_force_left_eV_per_A": 0.06}}, "top": {"r²SCAN+rVV10": {"a_b_c_A": [5.318, 5.029, 5.086], "angles_deg": [92.3, 91.9, 92.2], "volume_per_cation_site_A3": 33.93, "by_element": {"Ge": {"coordination": 4.7, "bond_A": 1.879, "bader_charge_e": 2.45}, "Zr": {"coordination": 6.1, "bond_A": 2.139, "bader_charge_e": 2.67}, "O": {"coordination": 2.9, "bond_A": 2.103, "bader_charge_e": -1.33}}, "mean_anion_shifts_from_fluorite_A": {"tetragonal_along_a": 0.342, "polar_along_c": 0.645, "antipolar_along_c": 0.646}, "mean_stress_in_the_plane_GPa": 8.1}, "gap_eV": {"r²SCAN+rVV10": 3.96, "HSE06": 5.04}}}}, "easiest_uniform_route": {"r²SCAN+rVV10": "with the layers changing roles", "PBEsol": "with the layers changing roles", "LDA": "with the layers changing roles", "HSE06": "with the layers changing roles"}, "lowest_free_path_found": {"search": "PET-MAD relaxed 14 paths, towards 3 reversed states. The one that was kept, by its r²SCAN+rVV10 top, began as the route with the layers changing roles, taken as a moving front. It has 2 high summits in PET-MAD, of which r²SCAN+rVV10 refined 2.", "barrier_meV_per_formula_unit": {"r²SCAN+rVV10": 1.6, "r²SCAN": 1.1, "PBEsol": 2.2, "LDA": 2.5, "HSE06": 0.9}, "PET-MAD": {"deepest_well_on_the_way_under_both_polar_states_meV_per_formula_unit": 13}, "r²SCAN+rVV10": {"barrier_eV_per_cell": 0.05, "barrier_over_the_lowest_uniform_one": 0.24, "rows_of_oxygen_at_the_top": {"under a fifth of the way": 0, "on their way": 1, "over four fifths of the way": 15}}, "top": {"r²SCAN+rVV10": {"a_b_c_A": [5.335, 5.078, 5.088], "angles_deg": [91.7, 91.6, 91.5], "volume_per_cation_site_A3": 34.42, "by_element": {"Ge": {"coordination": 5.0, "bond_A": 1.888, "bader_charge_e": 2.51}, "Zr": {"coordination": 6.2, "bond_A": 2.133, "bader_charge_e": 2.69}, "O": {"coordination": 3.1, "bond_A": 2.112, "bader_charge_e": -1.34}}, "mean_anion_shifts_from_fluorite_A": {"tetragonal_along_a": 0.39, "polar_along_c": -0.176, "antipolar_along_c": 0.214}, "mean_stress_in_the_plane_GPa": 3.6}, "gap_eV": {"r²SCAN+rVV10": 4.39, "HSE06": 5.53}}}, "changes": {"from": "ZrO2 with Ge on 6.25% of the cation sites, as a (111) film at 0% biaxial strain", "the barrier to uniform reversal by the tetragonal structure, in meV per formula unit": {"r²SCAN+rVV10": -0.5, "PBEsol": -1.0, "LDA": 0.7, "HSE06": -0.9, "methods_agree_on_the_sign": "too close to tell among these, but there is no value in r²SCAN"}, "the barrier to uniform reversal with the layers changing roles, in meV per formula unit": {"r²SCAN+rVV10": -9.2, "r²SCAN": -9.9, "PBEsol": -9.5, "HSE06": -10.0, "methods_agree_on_the_sign": "yes"}, "the barrier to uniform reversal across the cation planes, in meV per formula unit": {"r²SCAN+rVV10": 34.4, "r²SCAN": 32.9, "PBEsol": 32.6, "LDA": 35.9, "HSE06": 30.6, "methods_agree_on_the_sign": "yes"}, "the barrier on the lowest free path found, in meV per formula unit": {"r²SCAN+rVV10": -4.6, "r²SCAN": -4.8, "PBEsol": -7.0, "LDA": -4.6, "HSE06": -5.0, "methods_agree_on_the_sign": "yes", "note": "The other case's record lists a doubt on this."}, "the polarisation that reverses by the tetragonal structure, in μC/cm²": {"r²SCAN+rVV10": -8.3, "PBEsol": -7.6, "LDA": -7.2, "methods_agree_on_the_sign": "yes among these, but there is no value in r²SCAN"}, "the polarisation that reverses across the cation planes, in μC/cm²": {"r²SCAN+rVV10": 6.3, "r²SCAN": 7.2, "PBEsol": 5.8, "LDA": 5.3, "methods_agree_on_the_sign": "yes"}}, "r²SCAN+rVV10_structure_at_the_top_with_the_layers_changing_roles": {"cell_A": [[10.624, -0.104, -0.174], [-0.179, 10.182, -0.174], [-0.179, -0.104, 10.166]], "fractional_positions": {"Ge": "0.0195 0.0014 0.0126; 0.2313 0.4870 0.2568", "Zr": "0.0118 0.0121 0.5075; 0.9930 0.2394 0.2490; 0.9893 0.2485 0.7652; 0.0159 0.5056 0.0125; 0.0044 0.5088 0.5073; 0.9899 0.7570 0.2680; 0.9929 0.7583 0.7708; 0.2387 0.9995 0.2538; 0.2368 0.9923 0.7577; 0.2599 0.2493 0.0112; 0.2607 0.2411 0.5026; 0.2317 0.4972 0.7503; 0.2674 0.7355 0.0028; 0.2564 0.7311 0.4910; 0.5029 0.0094 0.0048; 0.5058 0.0077 0.5039; 0.5014 0.2545 0.2603; 0.4882 0.2534 0.7569; 0.5155 0.5112 0.0010; 0.5112 0.5031 0.5017; 0.4970 0.7502 0.2594; 0.4855 0.7459 0.7496; 0.7361 0.9974 0.2525; 0.7342 0.0042 0.7539; 0.7526 0.2479 0.9971; 0.7634 0.2412 0.4988; 0.7483 0.4978 0.2508; 0.7444 0.5071 0.7530; 0.7558 0.7543 0.0023; 0.7573 0.7449 0.5052", "O": "0.1518 0.1315 0.1319; 0.1080 0.1347 0.3807; 0.1509 0.1325 0.6350; 0.0846 0.1130 0.8896; 0.0906 0.3856 0.1581; 0.1770 0.3957 0.3999; 0.0779 0.3883 0.6507; 0.1587 0.3748 0.8972; 0.1765 0.6103 0.1354; 0.0985 0.6318 0.3801; 0.1478 0.6322 0.6291; 0.1062 0.6274 0.8842; 0.0742 0.8953 0.1470; 0.1566 0.8820 0.3965; 0.0735 0.8959 0.6589; 0.1616 0.8759 0.9038; 0.4017 0.1299 0.1322; 0.3555 0.1047 0.3848; 0.3974 0.1152 0.6329; 0.3433 0.1153 0.8864; 0.3336 0.3770 0.1681; 0.4238 0.3416 0.4195; 0.3301 0.3566 0.6602; 0.4146 0.3561 0.9140; 0.4208 0.6407 0.1108; 0.3455 0.5967 0.3578; 0.3950 0.6157 0.6155; 0.3565 0.6103 0.8713; 0.3324 0.8668 0.1521; 0.4103 0.8468 0.4094; 0.3225 0.8513 0.6525; 0.4116 0.8595 0.8998; 0.6536 0.1324 0.1297; 0.6070 0.1282 0.3779; 0.6469 0.1353 0.6267; 0.5933 0.1370 0.8816; 0.5879 0.3905 0.1507; 0.6670 0.3849 0.3992; 0.5796 0.3976 0.6588; 0.6656 0.3970 0.9027; 0.6640 0.6278 0.1265; 0.6042 0.6283 0.3770; 0.6472 0.6342 0.6288; 0.6050 0.6415 0.8772; 0.5804 0.8908 0.1509; 0.6581 0.8852 0.4020; 0.5747 0.8930 0.6552; 0.6643 0.9011 0.9097; 0.9095 0.1035 0.1074; 0.8589 0.1158 0.3693; 0.8986 0.1214 0.6220; 0.8367 0.1433 0.8584; 0.8396 0.3500 0.1556; 0.9197 0.3567 0.4014; 0.8310 0.3629 0.6518; 0.9113 0.3736 0.9032; 0.9132 0.6135 0.1371; 0.8534 0.6175 0.3837; 0.8990 0.6213 0.6344; 0.8555 0.6352 0.8810; 0.8280 0.8485 0.1687; 0.9091 0.8621 0.4144; 0.8264 0.8570 0.6656; 0.9173 0.8859 0.9166"}}, "notes_on_the_results": {"doubts": ["The cell that is listed as the polar phase is strongly distorted, and lies 26% of the way to the tetragonal phase. The other energies count from it.", "In r²SCAN, the reversed state of the route by the tetragonal structure relaxed to a structure nearer to the tetragonal phase. It ended 0.23 Å rms from the pure tetragonal phase, with 0 atoms over 0.7 Å from its sites, and 12% of the way to the monoclinic phase.", "In r²SCAN+rVV10 the band by the tetragonal structure passes through a structure 20 meV per formula unit below both polar states. The barrier that is given counts from the start, and the climb out of that structure is larger.", "In PET-MAD the free path passes through a structure 13 meV per formula unit below both polar states. The barrier that is given counts from the start, and the climb out of that structure is larger."]}, "run_times": ["tighter r²SCAN+rVV10 relaxations of the phases in our DFT code, 6 runs (96 atoms): 104 to 206 s each on 8 vCPUs (Intel Xeon).", "one route's r²SCAN+rVV10 relaxations and elastic bands in our DFT code, with starts and steps from PET-MAD, 4 runs (96 atoms): 519 to 2,907 s each on 8 vCPUs (AMD EPYC, Intel Xeon).", "a search for paths with PET-MAD, and its r²SCAN+rVV10 saddles in our DFT code, 2 runs (96 atoms): 729 to 1,324 s each on 16 vCPUs (AMD EPYC).", "r²SCAN+rVV10 single points in our DFT code, with a search for lower electronic states and Bader charges (96 atoms): 2,049 s on 8 vCPUs (Intel Xeon).", "the phases, bands and saddle relaxed again in r²SCAN, in our DFT code, with steps from PET-MAD (96 atoms): 1,167 s on 8 vCPUs (Intel Xeon).", "tighter r²SCAN relaxations of the phases in our DFT code (96 atoms): 230 s on 8 vCPUs (Intel Xeon).", "r²SCAN single points in our DFT code, with a search for lower electronic states (96 atoms): 880 s on 8 vCPUs (Intel Xeon).", "the phases, bands and saddle relaxed again in PBEsol, in our DFT code, with steps from PET-MAD (96 atoms): 1,003 s on 8 vCPUs (Intel Xeon).", "tighter PBEsol relaxations of the phases in our DFT code (96 atoms): 169 s on 8 vCPUs (Intel Xeon).", "PBEsol single points in our DFT code, with a search for lower electronic states (96 atoms): 156 s on 8 vCPUs (Intel Xeon).", "the phases, bands and saddle relaxed again in LDA, in our DFT code, with steps from PET-MAD (96 atoms): 1,838 s on 8 vCPUs (Intel Xeon).", "tighter LDA relaxations of the phases in our DFT code (96 atoms): 138 s on 8 vCPUs (Intel Xeon).", "LDA single points in our DFT code, with a search for lower electronic states (96 atoms): 220 s on 8 vCPUs (Intel Xeon).", "HSE06 single points in our DFT code, with a search for lower electronic states (96 atoms): 1,526 s on 16 vCPUs (AMD EPYC 9R45).", "r²SCAN+rVV10 single points in our DFT code, with a search for lower electronic states and Berry phases (96 atoms): 1,536 s on 8 vCPUs (Intel Xeon).", "r²SCAN single points in our DFT code, with a search for lower electronic states and Berry phases (96 atoms): 1,797 s on 8 vCPUs (Intel Xeon).", "PBEsol single points in our DFT code, with a search for lower electronic states and Berry phases (96 atoms): 1,120 s on 8 vCPUs (Intel Xeon).", "LDA single points in our DFT code, with a search for lower electronic states and Berry phases (96 atoms): 408 s on 8 vCPUs (Intel Xeon).", "HSE06 single points in our DFT code, with a search for lower electronic states (96 atoms): 13 s on one H100."]}